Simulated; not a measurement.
{"formula": "CuInSe2", "space_group": "I-42d", "property": "sound speeds, the Debye temperature, and rough estimates of the thermal conductivity", "method": {"name": "Christoffel's equation for sound, starting from the crystal as relaxed in PBE", "program": "dft", "run_in": "PBE", "by_quantity": ["Debye temperature, longitudinal speed of sound, transverse speed of sound: PBE, from the elastic constants"], "in_general": "The elastic constants, from strained cells in the ground state's own method, give the speeds and the Debye temperature. Cahill's model gives the conductivity of a glass, and Slack's formula a rough one for the crystal, with no scattering calculated and the anharmonicity guessed from Poisson's ratio. In our test on 51 measured crystals, with r²SCAN's elastic constants, Slack's was typically off by a factor of 2.6, either way. The ground state's own program gives the stresses. Our own scripts fit the elastic constants to them, and apply the published formulas."}, "caution": "Some of these results are doubtful; see the notes after them.", "values": {"longitudinal_sound_speed_of_a_polycrystal_in_km/s": 3.87, "shear_sound_speed_of_a_polycrystal_in_km/s": 1.98, "Debye_mean_of_the_sound_speeds_in_km/s": 2.2, "highest_sound_speed_in_any_direction_in_km/s": 4.14, "lowest_sound_speed_in_any_direction_in_km/s": 1.53, "acoustic_impedance_of_a_polycrystal_in_MRayl": 21.3, "Debye_temperature_from_the_elastic_constants_in_K": 222, "least_lattice_thermal_conductivity_at_300_K_by_Cahill's_model_in_W/(m_K)": 0.48, "lattice_thermal_conductivity_at_300_K_by_Slack's_formula_in_W/(m_K)": null}, "structure": {"cell": {"a": 5.867, "c": 11.812}, "sites": [["Cu", "4a", 0, 0, 0], ["In", "4b", 0, 0, 0.5], ["Se", "8d", 0.2184, 0.25, 0.125]], "relaxed_in": "PBE", "starting_structure": "a measured one from the Crystallography Open Database"}, "notes_on_the_results": {"notes": ["Sound, from the elastic constants by the DFT code's PBE: in a polycrystal 3.87 km/s lengthwise and 1.98 in shear, from a bulk modulus of 53.4 GPa, a shear modulus of 21.6 GPa and a density of 5.49 g/cm³. Its acoustic impedance is 21.3 MRayl.", "The three waves' speeds in km/s are 3.58, 2.36 and 2.35 along a; 3.60, 2.36 and 2.36 along c. Over all directions they range from 1.53 to 4.14.", "Debye temperature: 222 K, from a mean speed of 2.20 km/s, which is over the single crystal's directions and weights the slowest waves most.", "Cahill's model gives 0.48 W/(m K) at 300 K for the conductivity that its lattice would have as a glass, which is roughly the least that it could have.", "In PBE it is a metal, whose electrons carry and scatter heat, so Slack's estimate is left out.", "The constants are rough, as a strained cell's electrons converged only loosely."], "on_the_method": {"caveats": ["The constants are rough, as a strained cell's electrons converged only loosely."]}}, "run_times": {"this_calculation": ["PBE relaxation in a fixed cell for the elastic constants, 4 runs (8 atoms, 12×12×12 k-mesh): from 4.7 min (6 steps) to 11 min (7 steps) on 16 vCPUs (Intel Xeon), summing to 26 min.", "PBE relaxation in a fixed cell for the elastic constants, with its SCF unconverged, 2 runs (8 atoms, 12×12×12 k-mesh, 2 steps): 7.5 to 13 min each on 16 vCPUs (Intel Xeon).", "Together these used 13 vCPU-hours."]}}